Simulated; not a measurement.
{"formula": "Nb2BS", "space_group": "P6_3/mmc", "property": "orbital make-up of the electronic states", "method": {"name": "r²SCAN, with Löwdin's projections of the states", "program": "our DFT code", "known_error": "In our tests on 61 crystals, our DFT code and VASP agreed within 0.05 eV on a centre and 1 point on a share nine times in ten, but another choice of orbitals often changes a share by 10 to 60% of itself, and typically moves a centre by 0.1 eV, or by 0.3 for an early metal's d and 0.7 for a metal's p."}, "notes": ["Our DFT code projects the states on free atoms' orbitals, made orthogonal by Löwdin's method, and our own script averages over energy, so counts and shares are approximate.", "A shell's centre is the mean energy of the middle 80% of its filled states, over all its element's atoms, and its marks are the means around their 10% and 90% points. Its count includes its share of the bonds, so a formally empty shell has one too.", "Energies are from the Fermi level, and states are counted down to −17 eV. A shell may have gaps between its marks, so its centre is a mean and needn't be a level. Weight in a distant band can pull a mark far out, and the centre too.", "Densities of states are of both spins, and are converged to about 5%, except beside narrow peaks and in dips. Those at the Fermi level are averaged over about 0.1 eV, so beside a steep edge they take in its tail.", "The rest of the states lies in shells that aren't named, such as most elements' outer s, or in no orbital, as between the atoms. Most metals' empty p shells aren't projected on, so their neighbours' counts and shares take in part of that weight."], "values": {"filled_shells": {"Nb 4d": {"electrons_per_atom": 4.1, "centre_eV": -3.65, "lower_mark_eV": -7.8, "upper_mark_eV": -0.9}, "B 2p": {"electrons_per_atom": 2.5, "centre_eV": -3.42, "lower_mark_eV": -5.3, "upper_mark_eV": -2.2}, "S 3p": {"electrons_per_atom": 4.5, "centre_eV": -5.65, "lower_mark_eV": -7.4, "upper_mark_eV": -3.2}}, "states_at_the_fermi_level_per_eV_per_atom": 0.32, "mean_states_per_eV_per_atom_in_ranges_from_the_fermi_level": {"−1.5 to 0 eV": 0.26, "−0.3 to 0 eV": 0.29, "0 to 0.3 eV": 0.37, "0 to 1.5 eV": 0.57}, "shares_at_the_fermi_level_percent": {"Nb 4d": 81, "S 3p": 8, "B 2p": 6, "the rest": 5}, "states_at_the_fermi_level_per_eV_per_atom_of_its_element": {"Nb 4d": 0.52, "B 2p": 0.08, "S 3p": 0.1}}, "structure": {"cell": {"a": 3.365, "c": 11.594}, "sites": [["Nb", "4f", "1/3", "2/3", 0.6002], ["B", "2a", 0, 0, 0], ["S", "2c", "1/3", "2/3", 0.25]], "relaxed_in": "r²SCAN", "starting_structure": "a calculated one from the Materials Project"}, "ground_state": {"method": "r²SCAN", "program": "our DFT code", "energy_above_hull_meV_per_atom": 0, "magnetic_order": "none"}, "notes_on_the_results": {"notes": ["Within 1.5 eV of the Fermi level the density of states, per eV and atom and averaged over about 0.1 eV, is highest (0.85) at the upper end of that range. Within 1.5 eV of the Fermi level it is lowest (0.18) at −1.10 eV."]}, "run_times": {"this_property": ["Our DFT code, r²SCAN single point with density of states (8 atoms, 432 k-points, 2,904-point k-mesh for the density of states): 24 s on 4 vCPUs (AMD EPYC)."]}}